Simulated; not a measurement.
{"formula": "Cu2ZrSeS2", "space_group": "C2/m", "property": "dielectric response", "method": {"name": "r²SCAN perturbation theory, at 0 K", "program": "dft", "known_error": "In our tests against measurements, in r²SCAN, electronic permittivities over 5, in transition metals' compounds, were typically 16% too high (12 crystals), and static ones under 20 in those compounds were 13% off (10, mostly measured at room temperature)."}, "notes": ["In our tests on crystals that have gaps under 1.5 eV and no Pb or Bi, the electronic permittivity was up to 40% off.", "Our six compounds of Cu had electronic permittivities 15 to 38% too high.", "The indices and the reflectance, at normal incidence, hold well below the gap and above the vibrations, and the polarisability is by Clausius and Mossotti's relation. A single permittivity is a mean over directions, and the single index and the reflectance follow from the mean electronic permittivity. The principal indices are listed lowest first, and the birefringence is their spread.", "Tensors have x along a and y in the plane of a and b, and a Born tensor is that of the atom at its site's listed position, with a row for each direction of the field. An element's sites are numbered in the structure's order.", "The listed frequencies are harmonic, at Γ and transverse, with each degenerate set given once. Stability away from Γ wasn't calculated.", "The remaining notes are on the crystal's structure and ground state.", "r²SCAN puts Cu's and Ag's filled d levels too high, so such a compound's gap is typically 0.6 to 1.1 eV too narrow, and can close."], "caution": "Some of these results are doubtful; see the notes after them.", "values": {"static_permittivity": 14.6, "electronic_permittivity": 9.44, "ionic_permittivity": 5.19, "refractive_index": 3.07, "principal_refractive_indices": [2.787, 3.11, 3.299], "birefringence": 0.512, "reflectance_below_the_gap": 0.259, "electronic_polarisability_Å3_per_formula_unit": 21.3, "static_permittivity_tensor": [[11.1, 0, 0.9], [0, 22.5, 0], [0.9, 0, 10.3]], "electronic_permittivity_tensor": [[8.91, 0, 0.93], [0, 10.9, 0], [0.93, 0, 8.53]], "born_charges_e": [{"site": "Cu1", "mean": 0.34, "tensor": [[0.42, 0, 0.34], [0, 0.16, 0], [0.04, 0, 0.44]]}, {"site": "Cu2", "mean": 0.79, "tensor": [[0.51, 0, -0.15], [0, 1.08, 0], [-0.06, 0, 0.77]]}, {"site": "Zr", "mean": 4.28, "tensor": [[3.63, 0, -0.06], [0, 5.99, 0], [0.02, 0, 3.23]]}, {"site": "Se", "mean": -2.35, "tensor": [[-1.93, 0, 0.27], [0, -3.01, 0], [-0.01, 0, -2.12]]}, {"site": "S1", "mean": -1.9, "tensor": [[-1.31, 0, -0.8], [0, -3.25, 0], [-0.24, 0, -1.13]]}, {"site": "S2", "mean": -1.16, "tensor": [[-1.33, 0, 0.4], [0, -0.97, 0], [0.25, 0, -1.18]]}], "infrared_active_frequencies_cm-1": [52, 70, 100, 120, 121, 135, 154, 200, 209, 227, 274, 283, 295, 329, 362], "permittivity_that_each_adds": [0.08, 0.03, 0.68, 2.02, 0.06, 0.06, 0.09, 0.14, 0.35, 0.14, 0.68, 0.41, 0.14, 0.17, 0.15], "other_optical_frequencies_cm-1": [53, 73, 86, 104, 116, 119, 127, 140, 150, 161, 178, 233, 249, 277, 279, 293, 333, 360], "highest_polar_longitudinal_frequency_cm-1": 373}, "structure": {"cell": {"a": 18.874, "b": 3.809, "c": 6.8, "beta": 98.13}, "sites": [["Cu", "4i", 0.0443, 0, 0.1711], ["Cu", "4i", 0.2931, 0, 0.5617], ["Zr", "4i", 0.3563, 0, 0.9635], ["Se", "4i", 0.2463, 0, 0.2177], ["S", "4i", 0.0801, 0, 0.8468], ["S", "4i", 0.4136, 0, 0.6633]], "relaxed_in": "r²SCAN", "starting_structure": "a calculated one from the Open Quantum Materials Database"}, "ground_state": {"method": "r²SCAN", "program": "dft", "energy_above_hull_meV_per_atom": 2, "magnetic_order": "none"}, "notes_on_the_results": {"notes": ["The k-mesh may be coarse for the vibrations. It wasn't refined further, since a small error in their forces would change the static permittivity by under 4%.", "The least direct gap is only 0.94 eV in r²SCAN, whose gaps are usually too narrow, so the electronic permittivity and the figures that grow with it may be too large. In our tests r²SCAN's ε∞ was 7% above measurement in GaAs, but 29% in Cu₂O, whose band edge has d states.", "Of the 5.19 that the ions add to the mean permittivity, 2.02 comes from the vibration at 120 cm⁻¹ (kinetic energy 44% Zr, 27% Se, 17% Cu and 11% S), 0.68 from that at 274 cm⁻¹ (74% S, 14% Cu and 11% Zr) and 0.68 from that at 100 cm⁻¹ (50% Se and 40% Cu). The polar vibrations' mean frequency, weighted by what each adds and taken over inverse squares, is 141 cm⁻¹. That leaves out those under 70 cm⁻¹, which together add only 0.08.", "The lowest optical vibration's kinetic energy is 86% Cu, and the highest one's 72% S and 25% Zr.", "The structure's symmetry forbids piezoelectricity."]}, "run_times": {"this_property": ["r²SCAN DFPT Γ-point phonons, permittivity and Born charges with their ground state (12 atoms, 135 k-points, 600-point k-mesh for the density and further k-points of its own for the field's response): 9.3 min on 16 vCPUs (Intel Xeon)."]}}